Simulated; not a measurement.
{"formula": "Li3LaY2Se6", "space_group": "C2/m", "property": "phonon spectrum", "method": {"name": "harmonic phonons by finite displacements in r²SCAN", "program": "The DFT code for the forces and phonopy 4.13 for the interpolation, with our own scripts for the force constants and sums", "known_error": "In our tests of r²SCAN on insulators without moments, the highest optical frequency at Γ, without any longitudinal shift, was typically 1.3% from the measured one (91 crystals) and the entropy at 298 K 1.2% (62), with nine in ten within about 6 and 4%, but one soft polar mode was 30% too low."}, "notes": ["The force constants are from frozen waves at 6 distinct wavevectors, on a superlattice that is at least 13 Å across.", "The LO–TO splitting is from Born charges and ε∞ found by perturbation theory with r²SCAN.", "The optical frequencies at Γ are without the shift of the longitudinal modes.", "The sums over the modes are given whether or not the crystal survives to each temperature, and leave out anharmonicity and thermal expansion.", "An instability between the calculated wavevectors could be missed, as could a weak one to a uniform strain.", "The Debye temperature is that of a Debye spectrum with the same mean frequency, and can lie far from the usual one, which rests on the sound waves.", "The dispersion's lines are in the reciprocal axes of the conventional cell, and run from Γ up to the wave that doubles the primitive cell. A point with * is interpolated, which is least sure for the lowest branches, and can make a real mode imaginary. At ζ = 0 the longitudinal modes have their shift for that direction.", "Wavevectors q are in the reciprocal axes of the conventional cell. After ≡ comes the shortest equivalent one.", "The remaining notes are on the crystal's structure and ground state.", "The gap in r²SCAN is typically 20 to 30% too narrow, by our tests."], "values": {"has_imaginary_modes": false, "highest_frequency_cm-1": 310, "optical_frequencies_at_gamma_cm-1": [57, 73, 101, 102, 108, 110, 115, 115, 120, 121, 123, 129, 136, 139, 140, 140, 141, 145, 150, 153, 155, 159, 159, 163, 169, 169, 180, 183, 190, 202, 205, 207, 261], "highest_longitudinal_frequency_at_gamma_cm-1": 309, "frequencies_at_zone_boundary_cm-1": {"q = (0, 0, 1/2)": [31, 32, 60, 67, 71, 99, 99, 104, 105, 111, 113, 120, 123, 124, 124, 140, 142, 142, 144, 146, 147, 150, 151, 155, 160, 162, 162, 164, 182, 182, 190, 198, 201, 213, 229, 310], "q = (1/2, 1/2, 1/2)": [42, 56, 60, 68, 74, 78, 91, 93, 106, 114, 116, 120, 121, 122, 124, 130, 136, 142, 143, 145, 146, 149, 151, 152, 152, 158, 162, 163, 173, 176, 185, 206, 216, 235, 238, 261], "q = (1, 0, 1/2) ≡ (0, 1, 1/2)": [43, 56, 70, 74, 76, 77, 90, 91, 107, 112, 112, 121, 126, 126, 127, 131, 141, 143, 143, 145, 150, 151, 151, 152, 158, 160, 164, 166, 170, 183, 198, 208, 212, 214, 231, 241], "q = (1, 0, 0) ≡ (0, 1, 0)": [47, 53, 59, 64, 68, 79, 96, 99, 108, 114, 114, 120, 120, 123, 128, 131, 134, 142, 142, 144, 144, 147, 151, 154, 156, 158, 162, 164, 166, 171, 186, 213, 216, 237, 256, 259], "q = (1/2, 1/2, 0)": [48, 54, 66, 68, 74, 76, 96, 97, 104, 112, 121, 122, 124, 125, 126, 129, 137, 141, 142, 146, 148, 152, 154, 155, 155, 158, 162, 166, 170, 181, 199, 206, 207, 223, 240, 252]}, "dispersion_cm-1": {"(ζ, 0, 0)": {"ζ = 0": [0, 0, 0, 57, 73, 101, 105, 108, 110, 115, 116, 121, 121, 123, 129, 136, 139, 139, 140, 145, 149, 150, 155, 159, 159, 162, 169, 169, 180, 181, 190, 200, 202, 207, 252, 277], "ζ = 1/2*": [44, 55, 63, 71, 73, 78, 91, 100, 108, 110, 118, 122, 123, 125, 127, 128, 137, 141, 145, 147, 147, 154, 154, 156, 157, 158, 160, 160, 174, 179, 201, 208, 214, 217, 228, 261], "ζ = 1": [47, 53, 59, 64, 68, 79, 96, 99, 108, 114, 114, 120, 120, 123, 128, 131, 134, 142, 142, 144, 144, 147, 151, 154, 156, 158, 162, 164, 166, 171, 186, 213, 216, 237, 256, 259]}, "(0, ζ, 0)": {"ζ = 0": [0, 0, 0, 57, 73, 101, 101, 110, 115, 115, 115, 120, 121, 123, 129, 136, 139, 139, 141, 145, 150, 153, 155, 159, 159, 162, 163, 169, 180, 183, 186, 202, 205, 207, 261, 265], "ζ = 1/2*": [22, 35, 53, 55, 72, 92, 92, 110, 111, 113, 114, 120, 122, 123, 126, 135, 137, 137, 142, 144, 145, 150, 151, 156, 159, 160, 163, 169, 169, 174, 185, 199, 224, 238, 247, 262], "ζ = 1": [47, 53, 59, 64, 68, 79, 96, 99, 108, 114, 114, 120, 120, 123, 128, 131, 134, 142, 142, 144, 144, 147, 151, 154, 156, 158, 162, 164, 166, 171, 186, 213, 216, 237, 256, 259]}, "(0, 0, ζ)": {"ζ = 0": [0, 0, 0, 60, 73, 101, 102, 108, 110, 115, 116, 121, 121, 123, 129, 136, 139, 139, 140, 141, 146, 150, 155, 159, 159, 160, 169, 169, 180, 183, 190, 202, 204, 207, 227, 309], "ζ = 1/4*": [16, 22, 44, 61, 73, 101, 102, 103, 110, 112, 112, 118, 121, 123, 124, 139, 139, 141, 143, 147, 148, 153, 155, 155, 158, 159, 166, 166, 180, 184, 192, 200, 201, 211, 228, 309], "ζ = 1/2": [31, 32, 60, 67, 71, 99, 99, 104, 105, 111, 113, 120, 123, 124, 124, 140, 142, 142, 144, 146, 147, 150, 151, 155, 160, 162, 162, 164, 182, 182, 190, 198, 201, 213, 229, 310]}}, "density_of_states": {"bin_width_cm-1": 20, "percent_of_modes": [0, 2, 6, 8, 5, 11, 16, 23, 12, 5, 4, 4, 3, 1, 0, 0]}, "mean_frequency_cm-1": 139, "mean_frequency_by_element_cm-1": {"Li": 171, "La": 111, "Y": 140, "Se": 128}, "debye_temperature_of_the_mean_frequency_K": 268, "widest_gap_cm-1": 0, "zero_point_energy_meV_per_atom": 25.9, "vibrational_free_energy_meV_per_atom": {"50 K": 25, "100 K": 21, "200 K": -2, "298 K": -35, "600 K": -182, "1000 K": -436}, "vibrational_entropy_J_per_K_mol_atoms": {"50 K": 4.4, "100 K": 13.8, "200 K": 28.1, "298 K": 37.4, "600 K": 54.5, "1000 K": 67.1}, "isochoric_heat_capacity_J_per_K_mol_atoms": {"50 K": 8.8, "100 K": 17.8, "200 K": 22.7, "298 K": 23.9, "600 K": 24.7, "1000 K": 24.8}, "isochoric_specific_heat_at_298_K_J_per_g_K": 0.354, "mean_on_site_force_constant_N_per_m": {"Li": 13, "La": 129, "Y": 121, "Se": 84}, "rms_displacement_along_one_axis_at_298_K_Å": {"Li": 0.228, "La": 0.106, "Y": 0.1, "Se": 0.103}, "rms_displacement_along_one_axis_at_0_K_Å": {"Li": 0.126, "La": 0.039, "Y": 0.042, "Se": 0.044}, "rms_displacement_by_axis_at_298_K_Å": {"Li": {"a": 0.239, "b": 0.245, "c": 0.204}, "La": {"a": 0.092, "b": 0.091, "c": 0.126}, "Y": {"a": 0.092, "b": 0.09, "c": 0.113}, "Se": {"a": 0.103, "b": 0.102, "c": 0.104}}}, "structure": {"cell": {"a": 7.177, "b": 12.445, "c": 6.925, "beta": 110.05}, "sites": [["Li", "2a", 0, 0, 0], ["Li", "4g", 0, 0.3275, 0], ["La", "2d", 0, 0.5, 0.5], ["Y", "4h", 0, 0.1663, 0.5], ["Se", "4i", 0.2386, 0, 0.7555], ["Se", "8j", 0.2434, 0.1729, 0.2469]], "relaxed_in": "r²SCAN", "starting_structure": "a calculated one from the Alexandria database"}, "ground_state": {"method": "r²SCAN", "program": "dft", "energy_above_hull_meV_per_atom": 16, "magnetic_order": "none"}, "notes_on_the_results": {"notes": ["The zone's boundary is listed only where a wave doubles the cell. The softest mode there has 56% of its kinetic energy on Se, 24% on Y and 20% on La, and moves the atoms mostly along b.", "The spectrum has no gap wider than 6 cm⁻¹."]}, "run_times": {"this_property": ["r²SCAN single point (12 atoms, 128 k-points): 35 s on 4 vCPUs (Intel Xeon).", "r²SCAN single point, 98 runs: from 9 s (12 atoms, 128 k-points) to 2.8 min (24 atoms, 64 k-points) on 16 vCPUs, summing to 68 min.", "r²SCAN DFPT permittivity and Born charges with their ground state (12 atoms, 60 k-points, further k-points of its own for the field's response): 34 s on 16 vCPUs (Intel Xeon).", "phonopy, phonon spectrum and thermal properties from given force constants (12 atoms): 3 s on 4 vCPUs (AMD EPYC).", "phonopy, phonon density of states from given force constants (12 atoms): 2 s on 4 vCPUs (AMD EPYC).", "phonopy, phonon dispersion from given force constants (12 atoms): 1 s on 4 vCPUs (AMD EPYC).", "Together these used 18 vCPU-hours."]}}